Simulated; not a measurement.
{"property": "adsorption energy", "adsorbate": "Ta(NMe2)5", "adsorbate_name": "pentakis(dimethylamido)tantalum", "adsorbate_formula": "C10H30N5Ta", "surface": "bare Ru(0001)", "series": ["Adsorption of compounds of Ta on bare Ru(0001), changing the ligands", "Adsorption of Ta(NMe2)5 on the close-packed faces of bare metals, changing the metal", "Adsorption of Ta(NMe2)5 on the metals, nitrides and oxides that meet in selective deposition, changing the surface", "Adsorption of Ta(NMe2)5 on Ru(0001), changing how the surface is ended"], "definition": "The energy of the slab with one adsorbate, less those of the relaxed clean slab and the free adsorbate, so that a negative one means binding. It has no zero-point, thermal or spin–orbit term.", "method": "Plane-wave PAW DFT, with a dipole correction and Gaussian smearing of 0.2 eV, extrapolated to none. r²SCAN+rVV10 relaxed the slabs at a cutoff of 570 eV with a shifted 2×2 mesh, and their energies are single points with a shifted 3×3 mesh. rev-vdW-DF2 and vdW-DF2 each relaxed the lowest structure and its references again, with no search of its own (so a looser form may be lower in it) and with the slab scaled to its own lattice, at 510 eV (570 for vdW-DF2). The free adsorbate is in a box, at Γ with 0.01 eV of smearing, relaxed from a conformer that the learned potential OrbMol chose. The DFT code's cutoffs are the middle of a smooth edge, and its single points have its search for lower electronic states. The slab's runs have no spin.", "slab": "The slab was cut from the bulk crystal, with 4 atomic layers. The lowest 2 are held at the bulk's places. Its cell has 64 Ru, and one adsorbate on one side, which is 0.99 per nm².", "search": "The learned potential PET-MAD with D3 and another learned potential proposed poses from 240 starts and 48 further moves. DFT took a few steps in 10 trials, and went on to relax 5. The search was for the whole molecule, and didn't look for its reactions, whose products may lie much lower. Starts were put in contact, so a barrier may lie between the gas and a structure here.", "known_errors": "Against 16 measured energies of NH₃ and small organic molecules on Cu, Ag, Au and Pt, r²SCAN+rVV10 failed our check. It missed them by 0.22 eV on average (31% of their mean), always binding too strongly, and changes between like cases by 0.22 eV (42%). The other methods' errors in the energies were 11% in rev-vdW-DF2, 34% in vdW-DF2 and 55% in RPBE (4 cases). None of those adsorbates had Ta. Against the RPA on its own structures, on Cu, Ru, Mo and TiN, r²SCAN+rVV10 bound molecules more strongly by 0.42 eV on average (44%, in 38 cases), and atoms and radicals by 0.45 eV (12%, in 17). rev-vdW-DF2 did so by 21% and 13%. In 70 random cases, two searches that were at least as thorough as this one differed by over 0.05 eV in five (by up to 1.2 eV, or about 50%), and in a sixth only one of them found a minimum with the molecule whole. So a lower structure is missed in a few per cent or more. In 25 cases, 1.3 to 2 times the area moved the energy by 0.02 eV on average (1%), and 0.19 at most. On ten metallic faces two more held layers moved CO's and O's energies by 0.06 eV on average (2%), and by 0.13 at most.", "adsorption_energy_eV": {"r²SCAN+rVV10": -2.4, "rev-vdW-DF2": -1.78, "vdW-DF2": null}, "why_null": {"vdW-DF2": "It didn't keep this form in that functional. It is split into C8H24N4Ta (bonded to the surface's Ru) and C2H6N (bonded to the surface's Ru). Within the adsorbate 1 Ta–N bond opened."}, "agreement": "The 2 functionals agree on the sign. They span 0.62 eV, or 26% of r²SCAN+rVV10's value.", "lower_product_from_another_start": {"about": "So in r²SCAN+rVV10 the whole adsorbate is at best metastable. The barrier to this wasn't calculated and may be high, and other products may lie lower.", "binding": "It is split into C8H24N4Ta (bonded to the surface's Ru) and C2H6N (bonded to the surface's Ru). Within the adsorbate 1 Ta–N bond opened.", "energy_from_the_same_zero_eV": {"r²SCAN+rVV10": -3.23, "rev-vdW-DF2": -2.57, "vdW-DF2": -0.8}}, "log10_of_the_desorption_rate_per_s": {"about": "Only an estimate, which takes the binding energy for the barrier. Its prefactor of 1e16 per second is assumed, and could be off by two or three powers of ten. Each 0.1 eV of error in the energy is about another, and r²SCAN+rVV10 mostly binds too strongly, so the true rate is probably higher, and may lie outside the range. A reaction may come first.", "150 °C": {"r²SCAN+rVV10": -13, "range_over_the_functionals": [-13, -5]}, "300 °C": {"r²SCAN+rVV10": -5, "range_over_the_functionals": [-5, 0]}}, "in_r²SCAN+rVV10": {"geometry": {"about": "A bond here is a distance within 0.4 Å of the sum of two covalent radii, or 0.3 Å with H.", "binding": "Its Ta is bonded to 2 Ru of the surface; 3 of its N are each bonded to 1 Ru of the surface; 2 of its H are each bonded to 1 Ru of the surface; 2 of its C are each bonded to 1 Ru of the surface.", "bonds_to_the_surface": {"adsorbate Ta (which had bonds to 5 N) to surface Ru": {"ang": [2.73, 2.87], "bond_index_ICOBI": [0.59, 0.35]}, "adsorbate N (which had bonds to 2 C and 1 Ta) to surface Ru": {"ang": [2.18, 2.19, 2.27], "bond_index_ICOBI": [0.4, 0.4, 0.37]}, "adsorbate H (which had bonds to 1 C) to surface Ru": {"ang": [1.94, 1.98], "bond_index_ICOBI": [0.07, 0.07]}, "adsorbate C (which had bonds to 3 H and 1 N) to surface Ru": {"ang": [2.43, 2.59], "bond_index_ICOBI": [0.11, 0.07]}}, "height_of_its_lowest_N_over_the_outermost_Ru_ang": 2.25, "its_most_changed_bonds_free_and_adsorbed_ang": {"Ta–N": [[2.042, 2.318], [2.042, 2.293], [1.985, 2.224], [2.027, 2.088]], "C–H": [[1.091, 1.124], [1.089, 1.117], [1.099, 1.12], [1.099, 1.079]], "C–N": [[1.445, 1.478], [1.444, 1.464], [1.453, 1.473], [1.453, 1.472]]}, "largest_move_in_the_slab_but_for_H_ang": {"Ru": 0.18}, "shortest_distance_to_its_periodic_images_ang": 3.07}, "parts_of_the_energy_eV": {"straining_the_slab": 0.46, "straining_the_adsorbate": 4.4, "between_its_periodic_images_without_the_slab": -0.11, "joining_the_two_in_those_shapes": -7.15}, "rVV10's_term_within_the_whole_eV": -1.81, "bader_charges_e": {"net_on_the_adsorbate's_atoms": -0.25, "at_its_closest_bonds_before_and_after": {"adsorbate Ta (which had bonds to 5 N)": [2.64, 2.37], "adsorbate N (which had bonds to 2 C and 1 Ta)": [-1.25, -1.14], "adsorbate H (which had bonds to 1 C)": [0.0, -0.03], "adsorbate C (which had bonds to 3 H and 1 N)": [0.39, 0.25]}}, "dipole_of_the_free_adsorbate_debye": 0.68, "work_function_clean_and_covered_eV": [5.15, 3.25], "d_band_centre_of_the_clean_site_from_the_fermi_level_eV": {"Ru": -1.59}, "other_relaxed_structures": [{"binding": "2 of its H are each bonded to 1 Ru of the surface.", "closest_bonds": ["adsorbate H (which had bonds to 1 C) to surface Ru, 2.05 Å", "adsorbate H (which had bonds to 1 C) to surface Ru, 2.06 Å"], "energy_from_the_same_zero_eV": -1.68}], "structure": {"about": "In Å, from the slab's nearest atom, with z along the outward normal.", "cell_ang": [[10.788, 0.0, 0.0], [-5.394, 9.343, 0.0], [0.0, 0.0, 30.0]], "adsorbate": ["Ta -2.45 -2.35 2.52", "C 0.75 -2.59 2.90", "N -0.57 -2.32 3.41", "C -0.34 -1.79 4.76", "H 1.30 -3.30 3.53", "H 0.71 -3.06 1.90", "H 1.38 -1.68 2.83", "H -1.23 -1.34 5.18", "H 0.46 -1.03 4.74", "H 0.02 -2.58 5.43", "C -3.43 -5.56 2.91", "N -2.43 -4.66 2.30", "C -1.14 -5.26 2.62", "H -4.42 -5.39 2.49", "H -3.47 -5.45 4.00", "H -3.18 -6.60 2.66", "H -0.92 -5.23 3.70", "H -0.30 -4.73 2.13", "H -1.11 -6.32 2.31", "C -2.85 0.90 3.28", "N -2.20 -0.08 2.38", "C -0.80 0.34 2.44", "H -3.91 0.74 3.39", "H -2.69 1.92 2.90", "H -2.39 0.83 4.28", "H -0.67 1.39 2.13", "H -0.12 -0.37 1.90", "H -0.40 0.28 3.46", "C -5.34 -0.68 2.32", "N -4.62 -1.94 2.27", "C -5.54 -2.90 2.90", "H -6.36 -0.80 1.86", "H -4.76 0.16 1.86", "H -5.57 -0.34 3.33", "H -5.85 -2.53 3.89", "H -6.45 -3.01 2.29", "H -5.09 -3.87 3.02", "C -3.92 -1.74 5.24", "N -3.06 -2.63 4.50", "C -2.55 -3.60 5.44", "H -4.37 -0.98 4.61", "H -4.72 -2.28 5.77", "H -3.34 -1.21 6.02", "H -2.13 -3.12 6.33", "H -3.35 -4.26 5.80", "H -1.77 -4.22 5.00"], "nearest_atoms_of_the_slab": ["Ru 0.00 0.00 0.00", "Ru -5.41 0.02 -0.01", "Ru 1.34 -2.34 0.00", "Ru 0.01 -4.69 -0.01", "Ru -4.12 -2.33 0.19", "Ru -2.68 -4.65 0.12", "Ru -2.66 0.02 0.16", "Ru -6.80 -2.37 -0.03", "Ru -1.37 -7.02 -0.01", "Ru -1.37 2.38 -0.01", "Ru -8.11 0.02 -0.01", "Ru -1.35 -2.36 0.02", "Ru -5.43 -4.69 -0.01", "Ru -4.04 -7.01 0.00", "Ru -4.03 2.36 0.00", "Ru 2.70 -4.69 -0.01"]}}, "as_the_other_functionals_relaxed_it": {"rev-vdW-DF2": {"lattice_longer_by_percent": 0.5, "bond_from_its_Ta_to_Ru_ang": 2.77}}, "orbital_levels_from_the_vacuum_eV": {"about": "An empty level within 1.2 eV of the vacuum is left out.", "r²SCAN+rVV10": {"free_adsorbate": {"highest_filled": -4.47}}}, "runs_below": "They are those on the slab with its adsorbate, and any that ran out of memory. The references' had like inputs, and are left out with their warnings. The first steps were stopped after six on purpose, which the DFT code can call a failure.", "run_times": ["run in the DFT code that needed more memory, 2 runs: 96 to 507 s each on 8 vCPUs (AMD EPYC).", "relaxations with a learned potential, and not DFT (110 atoms): 55 s on one shared H100.", "search for poses with the learned potential PET-MAD-S 1.6.0 and D3 (110 atoms): 4,142 s on 16 vCPUs (AMD EPYC).", "r²SCAN+rVV10 first steps from several poses in the DFT code, 3 runs (110 atoms): 643 to 1,570 s each on 8 vCPUs (AMD EPYC).", "r²SCAN+rVV10 relaxation, 5 runs (110 atoms): 612 to 1,219 s each on 8 vCPUs (AMD EPYC, Intel Xeon).", "r²SCAN+rVV10 single point (110 atoms): 586 s on 16 vCPUs (AMD EPYC).", "r²SCAN+rVV10 single point, 2 runs (110 atoms): 401 to 892 s each on 8 vCPUs (AMD EPYC, Intel Xeon).", "rev-vdW-DF2 relaxation, 2 runs (110 atoms): 589 to 750 s each on 8 vCPUs (AMD EPYC).", "rev-vdW-DF2 single point, 2 runs (110 atoms): 139 to 208 s each on 8 vCPUs (AMD EPYC).", "vdW-DF2 relaxation, 2 runs (110 atoms): 471 to 2,659 s each on 8 vCPUs (AMD EPYC, Intel Xeon).", "vdW-DF2 single point, 2 runs (110 atoms): 118 to 134 s each on 16 vCPUs (AMD EPYC)."]}